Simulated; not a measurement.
{"material": "amorphous Ti₀.₉Zr₀.₁O₂ on Si", "family": "amorphous insulators on silicon, germanium and other cubic channels", "design": {"channel": "Si", "host": "Ti", "guest": "Zr", "share": 0.1, "nitrogen": 0}, "what": "one periodic stack of amorphous Ti₀.₉Zr₀.₁O₂ and Si(001), with two interfaces", "formula": "Ti35Zr4O94Si88", "method": "A stack is periodic, with two abrupt interfaces on Si(001), and has no native oxide, interlayer, hydrogen or fixed charge. The insulator has just enough extra anions to take the electrons of the faces' cut bonds. The insulator was melted and quenched between the faces by the learned potential PET-MAD, with every mass set to 25 u, under restraints that keep the channel whole, its back bonds free of anions, the anions apart and the film unpolarised. Then r²SCAN relaxed it for up to about eight steps at one k-point, with the channel's inner planes held, and lined up the two sides by the potentials at their atoms. The insulator's edges are medians over 6 cells of the glass alone, which PET-MAD quenched and r²SCAN relaxed. They are from PBE0 with 1/ε∞ of exact exchange, in one snapshot of PET-MAD's zero-point and 300 K vibrations. The channel's edges are HSE06's at r²SCAN's lattice, with the valence edge raised as spin–orbit coupling raises r²SCAN's. The code is our DFT code, but for the channel's lattice and spin–orbit shift and the glass's ε∞, which are VASP's.", "check_against_measurements": {"summary": "This method failed its check, against internal photoemission from one group on 12 channels and photoemission from seven groups on silicon. Between channels, a change in the insulator's conduction edge over the channel's valence edge was 0.68 eV off (root mean square), where 0.5 was allowed and predicting no change gives 0.70. A change of insulator was 0.69 eV off for electrons, against 0.64, and 0.87 for holes, against 0.92. Without silica, both were about twice as far off as predicting no change. Against internal photoemission, the conduction edges of insulators other than silica lay 0.5 eV too low on silicon, on average, and 0.5 eV too high on germanium. Barriers for holes were 0.7 eV too high on average, and Al₂O₃'s and HfO₂'s on silicon 0.9 to 2.3 eV too high. Nine of the alloy channels weren't compared, SiGe among them. The channel's gap, which the barrier for electrons subtracts, is unchecked, as are the density, the permittivity and the bonds.", "properties": {}}, "caveats": ["The potential feels no long-range field, and it sets where the ions near the interface end up, and so the interface's dipole. Melting eight pairs again in r²SCAN moved their mean barriers by up to 0.7 eV, and the standard errors leave that out.", "A stack has a gap if r²SCAN gives it over 0.3 eV at its one k-point. The others are averaged in, and the mean is unsound if they are the majority.", "By our own rule, a cell is partly crystallised if its cations' strongest Bragg peak is over half a perfect crystal's. Glassy ones have 0.15 to 0.4 of it, and some lie between.", "The hybrid's gaps of these glasses can miss those of real films by about 2 eV either way. Silica's is 9.9 eV against a measured 8.9 (Afanas'ev and Stesmans, 2000)."], "against_photoemission": "This very pair wasn't compared. In the check's TiO₂ on Si, the barrier for holes is 1.13 eV above one group's measured value. This design may miss by another amount.", "this_stack": {"electron_barrier_ev": null, "hole_barrier_ev": null, "r2scan_gap_at_one_k_point_ev": 0.131}, "mean_of_all_stacks": {"electron_barrier_ev": null, "hole_barrier_ev": null, "percent_with_a_gap": 40.0}, "partly_crystallised": false, "strongest_bragg_peak_of_the_cations": 0.283, "mean_atom_of_the_channel_faces": {"bonds_to_insulator_anions": 2.0, "bonds_to_insulator_cations": 0.0, "bonds_along_the_face": 0.0, "share_with_under_four_bonds": 0.0}, "largest_force_left_ev_angstrom": 0.142, "quench_ps": 14.7, "structure_from_learned_potential": {"lattice_angstrom": [[10.88, 0.0, 0.0], [0.0, 10.88, 0.0], [0.0, 0.0, 31.072]], "sites_fractional": [["Si", 0.9783, 0.97, 0.4417], ["Si", 0.2609, 0.2813, 0.4397], ["Si", 0.9736, 0.4689, 0.4392], ["Si", 0.2699, 0.7596, 0.4332], ["Si", 0.4748, 0.9685, 0.4392], ["Si", 0.7578, 0.2716, 0.4391], ["Si", 0.4671, 0.493, 0.4369], ["Si", 0.7525, 0.7765, 0.4401], ["Si", 0.1184, 0.374, 0.3925], ["Si", 0.3696, 0.1253, 0.3999], ["Si", 0.1209, 0.8723, 0.3955], ["Si", 0.3722, 0.6245, 0.3876], ["Si", 0.6193, 0.382, 0.3962], ["Si", 0.8724, 0.123, 0.3985], ["Si", 0.6187, 0.8762, 0.3921], ["Si", 0.8658, 0.6231, 0.3998], ["Si", 0.9959, 0.2438, 0.351], ["Si", 0.2477, 0.0014, 0.3525], ["Si", 0.9954, 0.7449, 0.3526], ["Si", 0.2438, 0.4972, 0.3483], ["Si", 0.4973, 0.2481, 0.3531], ["Si", 0.7498, 0.0023, 0.3511], ["Si", 0.5015, 0.7493, 0.3479], ["Si", 0.7474, 0.5016, 0.3517], ["Si", 0.125, 0.125, 0.3064], ["Si", 0.375, 0.375, 0.3064], ["Si", 0.125, 0.625, 0.3064], ["Si", 0.375, 0.875, 0.3064], ["Si", 0.625, 0.125, 0.3064], ["Si", 0.875, 0.375, 0.3064], ["Si", 0.625, 0.625, 0.3064], ["Si", 0.875, 0.875, 0.3064], ["Si", 0.0, 0.0, 0.2626], ["Si", 0.25, 0.25, 0.2626], ["Si", 0.0, 0.5, 0.2626], ["Si", 0.25, 0.75, 0.2626], ["Si", 0.5, 0.0, 0.2626], ["Si", 0.75, 0.25, 0.2626], ["Si", 0.5, 0.5, 0.2626], ["Si", 0.75, 0.75, 0.2626], ["Si", 0.125, 0.375, 0.2188], ["Si", 0.375, 0.125, 0.2188], ["Si", 0.125, 0.875, 0.2188], ["Si", 0.375, 0.625, 0.2188], ["Si", 0.625, 0.375, 0.2188], ["Si", 0.875, 0.125, 0.2188], ["Si", 0.625, 0.875, 0.2188], ["Si", 0.875, 0.625, 0.2188], ["Si", 0.0, 0.25, 0.1751], ["Si", 0.25, 0.0, 0.1751], ["Si", 0.0, 0.75, 0.1751], ["Si", 0.25, 0.5, 0.1751], ["Si", 0.5, 0.25, 0.1751], ["Si", 0.75, 0.0, 0.1751], ["Si", 0.5, 0.75, 0.1751], ["Si", 0.75, 0.5, 0.1751], ["Si", 0.125, 0.125, 0.1313], ["Si", 0.375, 0.375, 0.1313], ["Si", 0.125, 0.625, 0.1313], ["Si", 0.375, 0.875, 0.1313], ["Si", 0.625, 0.125, 0.1313], ["Si", 0.875, 0.375, 0.1313], ["Si", 0.625, 0.625, 0.1313], ["Si", 0.875, 0.875, 0.1313], ["Si", 0.9998, 0.0012, 0.0886], ["Si", 0.25, 0.25, 0.0882], ["Si", 0.9997, 0.5009, 0.0863], ["Si", 0.2481, 0.7518, 0.0863], ["Si", 0.4992, 0.0007, 0.0865], ["Si", 0.7502, 0.2497, 0.0869], ["Si", 0.4969, 0.5018, 0.0887], ["Si", 0.7505, 0.7506, 0.0885], ["Si", 0.1248, 0.3716, 0.0437], ["Si", 0.3739, 0.1275, 0.0433], ["Si", 0.1218, 0.8795, 0.0436], ["Si", 0.3754, 0.6268, 0.0435], ["Si", 0.6194, 0.3745, 0.0458], ["Si", 0.8788, 0.1254, 0.044], ["Si", 0.6262, 0.8736, 0.0443], ["Si", 0.8762, 0.6312, 0.0435], ["Si", 0.0207, 0.2289, 0.9987], ["Si", 0.2277, 0.0242, 0.0008], ["Si", 0.9791, 0.7778, 0.9985], ["Si", 0.273, 0.4758, 0.0028], ["Si", 0.4795, 0.2711, 0.9995], ["Si", 0.7714, 0.9805, 0.0027], ["Si", 0.5223, 0.7299, 0.0002], ["Si", 0.7235, 0.5229, 0.0061], ["Ti", 0.3539, 0.628, 0.5165], ["Ti", 0.4368, 0.0541, 0.8459], ["O", 0.779, 0.9851, 0.5326], ["O", 0.8394, 0.4084, 0.6422], ["O", 0.7045, 0.0492, 0.9631], ["O", 0.3282, 0.6443, 0.8003], ["O", 0.5284, 0.3547, 0.5507], ["O", 0.5923, 0.9591, 0.8175], ["O", 0.3682, 0.8657, 0.4478], ["O", 0.2599, 0.7494, 0.9084], ["O", 0.8177, 0.0766, 0.791], ["O", 0.1344, 0.4235, 0.6846], ["O", 0.313, 0.8416, 0.7264], ["O", 0.5218, 0.9855, 0.9011], ["O", 0.897, 0.522, 0.8185], ["O", 0.5431, 0.3384, 0.7148], ["O", 0.5293, 0.219, 0.9537], ["O", 0.687, 0.7741, 0.4875], ["Ti", 0.379, 0.8769, 0.9195], ["O", 0.3707, 0.3814, 0.4483], ["Ti", 0.9412, 0.9745, 0.544], ["O", 0.3086, 0.2445, 0.705], ["Ti", 0.8911, 0.8249, 0.6383], ["O", 0.1424, 0.4746, 0.7825], ["Ti", 0.8813, 0.5459, 0.6718], ["O", 0.4815, 0.5751, 0.4806], ["O", 0.683, 0.2268, 0.4813], ["O", 0.1115, 0.8218, 0.8375], ["O", 0.7278, 0.2652, 0.8978], ["O", 0.9972, 0.9052, 0.6757], ["Ti", 0.6426, 0.2371, 0.5388], ["O", 0.7605, 0.9255, 0.635], ["Ti", 0.4301, 0.256, 0.7451], ["O", 0.9825, 0.1084, 0.5712], ["O", 0.4285, 0.4497, 0.8645], ["Ti", 0.8788, 0.1796, 0.7441], ["Ti", 0.6365, 0.9022, 0.5233], ["O", 0.8499, 0.85, 0.8294], ["O", 0.1192, 0.2131, 0.6366], ["Ti", 0.1298, 0.8644, 0.7191], ["O", 0.5711, 0.1047, 0.5674], ["O", 0.5591, 0.4508, 0.6351], ["O", 0.2146, 0.5274, 0.9584], ["Ti", 0.6812, 0.7011, 0.7239], ["O", 0.0529, 0.3699, 0.5671], ["O", 0.3175, 0.1161, 0.8048], ["O", 0.9397, 0.5082, 0.7275], ["Ti", 0.0232, 0.4074, 0.8236], ["O", 0.3456, 0.7797, 0.5417], ["O", 0.0945, 0.7088, 0.733], ["Ti", 0.7054, 0.8967, 0.855], ["O", 0.0327, 0.0821, 0.8419], ["O", 0.9462, 0.2964, 0.7878], ["O", 0.2858, 0.4609, 0.6233], ["O", 0.4616, 0.7931, 0.6539], ["Ti", 0.4294, 0.7656, 0.592], ["O", 0.241, 0.6722, 0.4742], ["Ti", 0.14, 0.4016, 0.5196], ["O", 0.9854, 0.5232, 0.9148], ["O", 0.872, 0.8787, 0.9853], ["Ti", 0.6248, 0.1221, 0.9184], ["O", 0.7139, 0.5164, 0.706], ["Ti", 0.746, 0.6122, 0.8408], ["Zr", 0.7826, 0.4503, 0.766], ["Ti", 0.998, 0.9276, 0.8175], ["O", 0.4534, 0.6013, 0.576], ["O", 0.8691, 0.8685, 0.4458], ["O", 0.6236, 0.6239, 0.9887], ["Ti", 0.7338, 0.0757, 0.6587], ["O", 0.5298, 0.1885, 0.8598], ["O", 0.188, 0.3274, 0.843], ["Ti", 0.3634, 0.6849, 0.7422], ["O", 0.7618, 0.6578, 0.771], ["O", 0.0211, 0.9919, 0.4909], ["O", 0.7643, 0.0677, 0.7159], ["O", 0.7993, 0.703, 0.6711], ["Ti", 0.1103, 0.5342, 0.7305], ["O", 0.5291, 0.1164, 0.7574], ["Ti", 0.6545, 0.0117, 0.7621], ["O", 0.2973, 0.0943, 0.883], ["Zr", 0.9315, 0.2704, 0.5996], ["O", 0.637, 0.5139, 0.8118], ["O", 0.2736, 0.5922, 0.7038], ["O", 0.8902, 0.1353, 0.6482], ["O", 0.1909, 0.2683, 0.4862], ["O", 0.0586, 0.9401, 0.7637], ["O", 0.7878, 0.3025, 0.7228], ["Ti", 0.1277, 0.6145, 0.921], ["O", 0.0201, 0.6202, 0.6481], ["Ti", 0.3069, 0.4632, 0.827], ["O", 0.6688, 0.7391, 0.8694], ["O", 0.9501, 0.8433, 0.5842], ["Ti", 0.4764, 0.1173, 0.6159], ["O", 0.6489, 0.8655, 0.7351], ["O", 0.3871, 0.3719, 0.7852], ["O", 0.6481, 0.2157, 0.6425], ["Ti", 0.243, 0.3131, 0.6569], ["O", 0.5724, 0.8349, 0.571], ["O", 0.0475, 0.7295, 0.9558], ["Zr", 0.6032, 0.3741, 0.8576], ["O", 0.0449, 0.496, 0.4843], ["O", 0.1249, 0.1257, 0.985], ["O", 0.3691, 0.9862, 0.6132], ["Ti", 0.6557, 0.3695, 0.6726], ["Ti", 0.3886, 0.9285, 0.6698], ["O", 0.7371, 0.4962, 0.8833], ["O", 0.8672, 0.3684, 0.4526], ["Ti", 0.1972, 0.5926, 0.6456], ["Ti", 0.2553, 0.7436, 0.8476], ["O", 0.3853, 0.2595, 0.6188], ["O", 0.5405, 0.9913, 0.4853], ["O", 0.7815, 0.4508, 0.9662], ["O", 0.7632, 0.0402, 0.8803], ["O", 0.2942, 0.9618, 0.9595], ["Zr", 0.8382, 0.1888, 0.8461], ["O", 0.9519, 0.3201, 0.8698], ["O", 0.377, 0.3762, 0.9882], ["O", 0.0266, 0.1501, 0.7192], ["O", 0.9613, 0.2871, 0.9558], ["O", 0.7833, 0.2795, 0.5637], ["Ti", 0.1986, 0.1561, 0.8434], ["Ti", 0.0614, 0.081, 0.6688], ["O", 0.5199, 0.039, 0.6696], ["O", 0.2056, 0.9943, 0.681], ["O", 0.2577, 0.7204, 0.6226], ["O", 0.369, 0.8728, 0.8537], ["O", 0.5201, 0.656, 0.7336], ["O", 0.2732, 0.4881, 0.5364], ["Ti", 0.4464, 0.436, 0.5933], ["Ti", 0.8762, 0.4005, 0.9218], ["O", 0.1863, 0.5769, 0.8624], ["O", 0.4738, 0.7848, 0.9548], ["O", 0.7209, 0.3031, 0.8121]]}, "structure_after_r2scan": {"lattice_angstrom": [[10.88, 0.0, 0.0], [0.0, 10.88, 0.0], [0.0, 0.0, 31.072]], "sites_fractional": [["Si", 0.9801, 0.9713, 0.4389], ["Si", 0.2625, 0.283, 0.4379], ["Si", 0.9757, 0.4691, 0.4377], ["Si", 0.2723, 0.7611, 0.4314], ["Si", 0.4771, 0.9686, 0.4375], ["Si", 0.7624, 0.2726, 0.4363], ["Si", 0.4689, 0.4933, 0.4346], ["Si", 0.7561, 0.7771, 0.4375], ["Si", 0.1194, 0.3749, 0.3915], ["Si", 0.371, 0.1259, 0.3998], ["Si", 0.1227, 0.8728, 0.3944], ["Si", 0.373, 0.625, 0.3866], ["Si", 0.6213, 0.3825, 0.3952], ["Si", 0.8744, 0.1235, 0.3972], ["Si", 0.6202, 0.8767, 0.391], ["Si", 0.8679, 0.6228, 0.3991], ["Si", 0.997, 0.2447, 0.3501], ["Si", 0.2498, 0.0018, 0.3519], ["Si", 0.9961, 0.7453, 0.3519], ["Si", 0.2445, 0.4977, 0.3477], ["Si", 0.4978, 0.2486, 0.3525], ["Si", 0.7508, 0.0026, 0.3503], ["Si", 0.5023, 0.7499, 0.3473], ["Si", 0.749, 0.502, 0.3509], ["Si", 0.125, 0.125, 0.3064], ["Si", 0.375, 0.375, 0.3064], ["Si", 0.125, 0.625, 0.3064], ["Si", 0.375, 0.875, 0.3064], ["Si", 0.625, 0.125, 0.3064], ["Si", 0.875, 0.375, 0.3064], ["Si", 0.625, 0.625, 0.3064], ["Si", 0.875, 0.875, 0.3064], ["Si", 0.0, 0.0, 0.2626], ["Si", 0.25, 0.25, 0.2626], ["Si", 0.0, 0.5, 0.2626], ["Si", 0.25, 0.75, 0.2626], ["Si", 0.5, 0.0, 0.2626], ["Si", 0.75, 0.25, 0.2626], ["Si", 0.5, 0.5, 0.2626], ["Si", 0.75, 0.75, 0.2626], ["Si", 0.125, 0.375, 0.2188], ["Si", 0.375, 0.125, 0.2188], ["Si", 0.125, 0.875, 0.2188], ["Si", 0.375, 0.625, 0.2188], ["Si", 0.625, 0.375, 0.2188], ["Si", 0.875, 0.125, 0.2188], ["Si", 0.625, 0.875, 0.2188], ["Si", 0.875, 0.625, 0.2188], ["Si", 0.0, 0.25, 0.1751], ["Si", 0.25, 0.0, 0.1751], ["Si", 0.0, 0.75, 0.1751], ["Si", 0.25, 0.5, 0.1751], ["Si", 0.5, 0.25, 0.1751], ["Si", 0.75, 0.0, 0.1751], ["Si", 0.5, 0.75, 0.1751], ["Si", 0.75, 0.5, 0.1751], ["Si", 0.125, 0.125, 0.1313], ["Si", 0.375, 0.375, 0.1313], ["Si", 0.125, 0.625, 0.1313], ["Si", 0.375, 0.875, 0.1313], ["Si", 0.625, 0.125, 0.1313], ["Si", 0.875, 0.375, 0.1313], ["Si", 0.625, 0.625, 0.1313], ["Si", 0.875, 0.875, 0.1313], ["Si", 0.0019, 0.9994, 0.0882], ["Si", 0.252, 0.2485, 0.0879], ["Si", 0.0017, 0.4994, 0.0865], ["Si", 0.2505, 0.7498, 0.0863], ["Si", 0.5012, 0.999, 0.0865], ["Si", 0.752, 0.2482, 0.0869], ["Si", 0.4997, 0.4996, 0.0883], ["Si", 0.7523, 0.7494, 0.0884], ["Si", 0.1272, 0.3712, 0.0434], ["Si", 0.3781, 0.1264, 0.0427], ["Si", 0.1254, 0.877, 0.043], ["Si", 0.378, 0.6249, 0.0431], ["Si", 0.6247, 0.374, 0.0448], ["Si", 0.8812, 0.1247, 0.0435], ["Si", 0.629, 0.8727, 0.0438], ["Si", 0.8802, 0.6305, 0.0436], ["Si", 0.0259, 0.2267, 0.999], ["Si", 0.2304, 0.0234, 0.0011], ["Si", 0.9827, 0.7754, 0.9984], ["Si", 0.2772, 0.4729, 0.0027], ["Si", 0.4835, 0.2717, 0.9996], ["Si", 0.7774, 0.9767, 0.0029], ["Si", 0.5285, 0.7253, 0.001], ["Si", 0.7303, 0.5229, 0.0056], ["Ti", 0.3575, 0.629, 0.5137], ["Ti", 0.4439, 0.0543, 0.8492], ["O", 0.7872, 0.9878, 0.5291], ["O", 0.8487, 0.4108, 0.6405], ["O", 0.7133, 0.0464, 0.9622], ["O", 0.3432, 0.6464, 0.7987], ["O", 0.5379, 0.3565, 0.5465], ["O", 0.6075, 0.961, 0.8159], ["O", 0.3718, 0.8651, 0.4469], ["O", 0.2649, 0.7483, 0.9078], ["O", 0.8274, 0.0822, 0.7892], ["O", 0.1616, 0.4154, 0.6873], ["O", 0.327, 0.8444, 0.7244], ["O", 0.5217, 0.9923, 0.9036], ["O", 0.9059, 0.524, 0.8175], ["O", 0.5566, 0.3485, 0.7121], ["O", 0.5392, 0.2215, 0.9538], ["O", 0.6909, 0.7734, 0.4854], ["Ti", 0.3855, 0.8748, 0.9212], ["O", 0.3721, 0.3832, 0.4469], ["Ti", 0.9486, 0.9757, 0.5407], ["O", 0.3317, 0.2326, 0.7005], ["Ti", 0.8956, 0.8356, 0.6355], ["O", 0.1488, 0.4812, 0.782], ["Ti", 0.8948, 0.5478, 0.6701], ["O", 0.4845, 0.5763, 0.4785], ["O", 0.6877, 0.2228, 0.4785], ["O", 0.1295, 0.8219, 0.8343], ["O", 0.7408, 0.2653, 0.8973], ["O", 0.0067, 0.909, 0.6728], ["Ti", 0.6522, 0.2376, 0.5353], ["O", 0.7641, 0.9329, 0.6324], ["Ti", 0.4474, 0.261, 0.7415], ["O", 0.989, 0.11, 0.5683], ["O", 0.441, 0.4481, 0.8611], ["Ti", 0.8928, 0.185, 0.7432], ["Ti", 0.6443, 0.9023, 0.5201], ["O", 0.868, 0.8545, 0.8239], ["O", 0.1334, 0.2135, 0.6343], ["Ti", 0.1435, 0.8666, 0.7158], ["O", 0.5841, 0.1058, 0.5653], ["O", 0.5763, 0.455, 0.631], ["O", 0.2185, 0.5257, 0.9579], ["Ti", 0.6958, 0.7047, 0.7216], ["O", 0.0604, 0.3736, 0.5664], ["O", 0.3258, 0.1076, 0.8059], ["O", 0.9525, 0.5082, 0.7256], ["Ti", 0.034, 0.4104, 0.8241], ["O", 0.3542, 0.7815, 0.5404], ["O", 0.1098, 0.7103, 0.7288], ["Ti", 0.7264, 0.8975, 0.8512], ["O", 0.0456, 0.0818, 0.8395], ["O", 0.9579, 0.3027, 0.7862], ["O", 0.3004, 0.4597, 0.6218], ["O", 0.4734, 0.7995, 0.6511], ["Ti", 0.4412, 0.7635, 0.589], ["O", 0.2433, 0.6746, 0.4732], ["Ti", 0.1445, 0.4045, 0.5177], ["O", 0.9979, 0.5185, 0.9089], ["O", 0.8766, 0.8759, 0.9838], ["Ti", 0.6332, 0.1229, 0.9194], ["O", 0.7286, 0.5212, 0.7035], ["Ti", 0.7572, 0.6091, 0.8407], ["Zr", 0.7946, 0.4526, 0.7647], ["Ti", 0.0178, 0.9283, 0.8144], ["O", 0.4653, 0.6009, 0.5731], ["O", 0.8717, 0.8695, 0.4449], ["O", 0.6291, 0.6211, 0.987], ["Ti", 0.7437, 0.0814, 0.658], ["O", 0.5427, 0.1881, 0.8591], ["O", 0.1991, 0.3295, 0.8404], ["Ti", 0.3779, 0.6889, 0.7408], ["O", 0.7738, 0.6592, 0.7685], ["O", 0.0275, 0.9928, 0.4882], ["O", 0.7787, 0.0709, 0.7148], ["O", 0.8179, 0.7068, 0.6682], ["Ti", 0.1229, 0.5339, 0.7287], ["O", 0.5436, 0.1218, 0.7547], ["Ti", 0.6673, 0.0155, 0.7608], ["O", 0.3066, 0.1048, 0.884], ["Zr", 0.9389, 0.2713, 0.5962], ["O", 0.6484, 0.515, 0.8104], ["O", 0.2918, 0.5931, 0.7027], ["O", 0.902, 0.1382, 0.6462], ["O", 0.1927, 0.2715, 0.4849], ["O", 0.0724, 0.9446, 0.7601], ["O", 0.7988, 0.3055, 0.7216], ["Ti", 0.1347, 0.6142, 0.9206], ["O", 0.0429, 0.6025, 0.6493], ["Ti", 0.3174, 0.4646, 0.8248], ["O", 0.6885, 0.743, 0.8678], ["O", 0.9556, 0.8445, 0.5819], ["Ti", 0.4923, 0.122, 0.6138], ["O", 0.6648, 0.869, 0.733], ["O", 0.3916, 0.3716, 0.7814], ["O", 0.6622, 0.2217, 0.6405], ["Ti", 0.2597, 0.31, 0.6549], ["O", 0.5826, 0.8354, 0.5687], ["O", 0.0484, 0.7238, 0.9549], ["Zr", 0.615, 0.3728, 0.8567], ["O", 0.0484, 0.4984, 0.4828], ["O", 0.1284, 0.1236, 0.9839], ["O", 0.379, 0.9973, 0.6125], ["Ti", 0.6711, 0.3774, 0.6693], ["Ti", 0.4039, 0.9345, 0.6674], ["O", 0.745, 0.4956, 0.8828], ["O", 0.8706, 0.368, 0.452], ["Ti", 0.2182, 0.5917, 0.6452], ["Ti", 0.2702, 0.7416, 0.8473], ["O", 0.4023, 0.2647, 0.6158], ["O", 0.5441, 0.9912, 0.484], ["O", 0.7956, 0.458, 0.9649], ["O", 0.7731, 0.0393, 0.8791], ["O", 0.2962, 0.9609, 0.959], ["Zr", 0.8483, 0.1876, 0.8456], ["O", 0.964, 0.3158, 0.8683], ["O", 0.3799, 0.3738, 0.9863], ["O", 0.0392, 0.1549, 0.7171], ["O", 0.969, 0.2859, 0.9552], ["O", 0.7919, 0.2831, 0.5602], ["Ti", 0.2093, 0.1584, 0.8428], ["Ti", 0.072, 0.0845, 0.6666], ["O", 0.5394, 0.0418, 0.6668], ["O", 0.2155, 0.9936, 0.678], ["O", 0.2711, 0.7203, 0.6206], ["O", 0.3815, 0.8729, 0.8549], ["O", 0.5345, 0.6603, 0.7311], ["O", 0.2803, 0.4886, 0.5344], ["Ti", 0.4596, 0.4359, 0.5898], ["Ti", 0.886, 0.3976, 0.9216], ["O", 0.2035, 0.5759, 0.8609], ["O", 0.4795, 0.7818, 0.9552], ["O", 0.7328, 0.304, 0.8113]]}, "definitions": "The barrier for holes is the channel's valence edge less the insulator's, and that for electrons is the insulator's conduction edge less the channel's. By our own rule, the glass's valence edge passes over one filled level for every 20 anions, which in oxides usually puts it 0.2 to 0.7 eV under the highest, and with nitrogen can put it further. Its conduction edge passes over up to as many empty levels that are spread over fewer than ten atoms.", "notes_on_the_results": {"why_null": "Most of this design's stacks have no gap, so charge can cross their interfaces and pin the line-up. The mean barriers are left null, as are those of each stack with no gap."}, "run_times": ["r²SCAN and HSE06 on the channel's crystal in our DFT code (8 atoms): 26 s on 16 vCPUs (Intel Xeon).", "melt, quench and vibrations of the glass with PET-MAD, 6 runs (102 atoms): 1,871 to 3,181 s each on 4 vCPUs (AMD EPYC).", "r²SCAN relaxation of the glass in our DFT code, 6 runs (102 atoms): 281 to 571 s each on 16 vCPUs (AMD EPYC, Intel Xeon).", "levels of the glass in our DFT code, once with HSE06 and twice with dielectric-dependent PBE0, 6 runs (102 atoms): 290 to 470 s each on 16 vCPUs (AMD EPYC, Intel Xeon).", "melt and quench of the insulator on the channel with PET-MAD, 10 runs (221 atoms): 672 to 1,486 s each on 16 vCPUs (AMD EPYC, Intel Xeon).", "r²SCAN relaxation of the stack in our DFT code, 10 runs (221 atoms): 139 to 474 s each on 16 vCPUs (AMD EPYC, Intel Xeon)."]}